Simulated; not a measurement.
{"step": "N–H → bare N + H in a nearby bond", "site": "a dangling bond on N, backed by two Si", "place": "1.9 Å into the amorphous SiO₂ from interface 2, Si(001) under nitrided SiO₂", "stack": "nitrided SiO₂ on Si(001)", "series": ["H that leaves one passivated site, to end in a nearby bond (at H146, a dangling bond on N, backed by two Si) in a stack of nitrided SiO₂ on Si(001), by the charge"], "model": "The clean cell has 262 atoms and is 12.2 × 12.2 Å in the plane. It repeats 18 Å of Si and 12 Å of amorphous SiO₂, with no vacuum. In the plane the Si has r²SCAN's lattice constant (a = 5.444 Å). The film is one small, fully bonded network of about 2.3 g/cm³, which stands in for the glass. It has six N atoms near interface 1 and three near interface 2, but its band edges and permittivity are taken as the pure oxide's. The channel's atoms with one, two and three bonds to O or N number 4, 4 and 2 at interface 1, and 4, 6 and 1 at interface 2. The cell is one of 48 networks that were annealed by switching bonds under a model of springs, with five H atoms on chosen sorts of site. The learned potential PET-MAD relaxed the lowest, and r²SCAN chose among eight for a low energy, a clean gap, a small field in the channel and a usual density. The cell was aged until 47 anneals and pushes with PET-MAD proposed nothing that r²SCAN put 0.01 eV lower. r²SCAN then relaxed its atoms and its period. A real interface has many local structures, and this is only one.", "method": "Plane-wave PAW DFT in our DFT code, with waves that fade out about a cutoff of 510 eV and end at 561, the one k-point (¼, ¼, ¼) and 0.01 eV of Gaussian smearing. A model of springs sketched routes for this step, with its possible partners and the sides from which they meet. PET-MAD and another learned potential followed those, and proposed 2 routes. The meta-GGA r²SCAN took a single point at each one's top, and relaxed the ends of each, with all atoms free in a fixed lattice. It ran a climbing-image nudged elastic band of five inner images on 1 of them. The screened hybrid HSE06 then relaxed that route's ends and band again. The values in the double range-separated hybrid HISS are single points on HSE06's structures. The values in the GGA RPBE are single points on r²SCAN's structures. The periodic images of each stage's fitted dipole are removed by this study's own model of layered dielectrics. Every functional's start, top and end were solved with a search for lower electronic states. This is one step at one site of one model, and another mechanism can be lower. The energies have no vibrations, tunnelling or temperature.", "known_errors": "Against 10 measured activation energies of H₂'s reaction with dangling bonds and of the H's loss, with zero-point terms, HSE06 was 0.35 eV off on average (16% of their size). That missed our marks, but beat predicting no change between like cases. The others' mean misses were: HISS 0.36 eV (17%), r²SCAN 0.39 eV (18%). At the Si and Ge of a channel, its barriers counted from H₂ in the gas were on average 0.33 eV too low (21%), and its energies to free an H atom 0.48 eV too high (18%). Some of the measured barriers count from H₂ dissolved in the oxide, which could move that first error by 0.1 eV (6%) either way. Those are all in Si, SiGe, SiC or SiO₂, and no other material's, passivant's or step's energy was checked. In 162 cases drawn at random, a wider search from another seed found a top over 0.1 eV lower in r²SCAN for 11, by up to 1.05 eV (65% of its barrier). In 124 cases, VASP's r²SCAN barrier on the same structures differed by 0.01 eV on average (0.9%).", "conventions": "The reaction energy is the end's less the start's. Each is this route's own local minimum, with the reactants or the products side by side, and their lowest form can lie well under it. Atoms keep their numbers in the clean stack, but for added ones and the site's own H, which follow those, and z runs across the layers. Each near atom is given in one periodic image, so a bond may cross the cell's edge. An IAO charge is an atom's charge in our DFT code's intrinsic atomic orbitals.", "bonds_in_HSE06": {"broken": ["Si4–Si17", "N145–H263"], "formed": ["Si4–H263", "Si17–H263"]}, "barrier_eV": {"HSE06": 3.78, "HISS": 4.16, "r²SCAN": 3.54, "RPBE": 3.26}, "reverse_barrier_eV": {"HSE06": 0.81, "HISS": 1.08, "r²SCAN": 0.71, "RPBE": 0.47}, "reaction_energy_eV": {"HSE06": 2.97, "HISS": 3.08, "r²SCAN": 2.83, "RPBE": 2.79}, "agreement_of_the_functionals": {"spread_of_the_barrier": "0.90 eV, or 24% of HSE06's barrier", "all_give_the_reaction_energy_one_sign": true}, "paths": {"HSE06": {"distance_along_it_angstrom": [0.0, 1.03, 2.08, 3.1, 4.07, 4.99, 5.91], "uncorrected_energy_eV": [0.0, 0.19, 0.96, 3.79, 3.22, 3.06, 2.99], "lengths_angstrom": {"Si4–Si17": [2.33, 2.33, 2.36, 2.49, 2.88, 3.1, 2.99], "Si4–H263": [3.03, 2.58, 2.32, 1.82, 1.62, 1.58, 1.6], "Si17–H263": [4.31, 3.66, 2.89, 1.86, 1.58, 1.54, 1.56], "N145–H263": [1.01, 1.01, 1.01, 1.85, 2.81, 3.57, 4.27]}}, "r²SCAN": {"distance_along_it_angstrom": [0.0, 1.13, 2.19, 3.13, 4.12, 5.04, 5.95], "uncorrected_energy_eV": [0.0, 0.22, 1.04, 3.55, 3.06, 2.92, 2.85], "lengths_angstrom": {"Si4–Si17": [2.33, 2.33, 2.37, 2.46, 2.88, 3.11, 2.99], "Si4–H263": [3.05, 2.55, 2.31, 1.85, 1.62, 1.58, 1.6], "Si17–H263": [4.32, 3.6, 2.82, 1.85, 1.58, 1.55, 1.56], "N145–H263": [1.01, 1.01, 1.02, 1.87, 2.82, 3.59, 4.28]}}}, "hydrogen's_vibrations_in_r²SCAN": {"moving_atoms_with_all_others_held": ["H263"], "harmonic_modes_per_cm": {"start": [409, 1126, 3435], "top": ["863i", 863, 1123], "end": [581, 904, 2101]}, "zero_point_energy_to_add_eV": {"barrier": {"H": -0.185, "D": -0.131}, "reverse_barrier": {"H": -0.099, "D": -0.07}, "reaction_energy": {"H": -0.086, "D": -0.061}}}, "rates": {"about": "Estimates as (kT/h) exp(−barrier/kT), with any zero-point term above, and with no entropy or tunnelling. They are for atoms that already lie as at that end, so the supply of a reactant isn't in them. A barrier under 0.15 eV has none, nor has a path with no top between its ends, or an end that is held or that lies over a dip. The isotope ratio is from the harmonic partition functions of the modes above. An error of 0.1 eV is a factor of 18 at 125 °C, and of 6 at 400 °C.", "forward at 125 °C": {"log10_per_second": {"HSE06": -32.6, "HISS": -37.4, "r²SCAN": -29.5, "RPBE": -26.0}, "spread_in_decades": 11.4, "rate_over_that_with_D_for_every_moving_H": 5.4}, "forward at 400 °C": {"log10_per_second": {"HSE06": -13.8, "HISS": -16.6, "r²SCAN": -12.0, "RPBE": -9.9}, "spread_in_decades": 6.7, "rate_over_that_with_D_for_every_moving_H": 2.8}, "reverse at 125 °C": {"log10_per_second": {"HSE06": 3.9, "HISS": 0.5, "r²SCAN": 5.2, "RPBE": 8.2}, "spread_in_decades": 7.7, "rate_over_that_with_D_for_every_moving_H": 2.5}, "reverse at 400 °C": {"log10_per_second": {"HSE06": 7.8, "HISS": 5.8, "r²SCAN": 8.6, "RPBE": 10.4}, "spread_in_decades": 4.6, "rate_over_that_with_D_for_every_moving_H": 1.8}}, "electrons_in_HSE06": {"gap of Si, eV": 1.13, "start": {"iao_charges": {"H263": 0.33, "N145": -1.08, "Si4": 1.07, "Si17": -0.21}, "localised orbitals over the valence edge of Si": [{"eV": -2.78, "spin": "both", "filling": 1.0, "largest_shares": {"N145": 0.2}}]}, "top": {"iao_charges": {"H263": 0.12, "N145": -1.14, "Si4": 1.14, "Si17": -0.12}, "localised orbitals over the valence edge of Si": [{"eV": 1.25, "spin": "both", "filling": 0.0, "largest_shares": {"H263": 0.13, "Si17": 0.11, "Si23": 0.09, "N145": 0.07}}]}, "end": {"iao_charges": {"H263": -0.15, "N145": -1.23, "Si4": 1.32, "Si17": 0.09}, "localised orbitals over the valence edge of Si": [{"eV": -1.29, "spin": "both", "filling": 1.0, "largest_shares": {"N145": 0.34}}, {"eV": -1.04, "spin": "both", "filling": 1.0, "largest_shares": {"N145": 0.6}}]}}, "ends_in_HSE06": {"start": [{"atom": "H263", "bonds_angstrom": {"N145": 1.011}}, {"atom": "N145", "bonds_angstrom": {"H263": 1.011, "Si167": 1.703, "Si170": 1.707}, "bond_angles_degrees": [114.4, 115.4, 130.1]}, {"atom": "Si4", "bonds_angstrom": {"O188": 1.623, "O242": 1.638, "Si17": 2.327, "Si15": 2.334}, "bond_angles_degrees": [98.7, 105.3, 109.2, 109.5, 110.8, 122.2]}, {"atom": "Si17", "bonds_angstrom": {"Si7": 2.325, "Si4": 2.327, "Si23": 2.339, "Si28": 2.348}, "bond_angles_degrees": [102.1, 103.2, 108.3, 113.8, 114.3, 115.3]}], "end": [{"atom": "H263", "bonds_angstrom": {"Si17": 1.559, "Si4": 1.603}, "bond_angles_degrees": [141.6]}, {"atom": "N145", "bonds_angstrom": {"Si170": 1.622, "Si167": 1.626}, "bond_angles_degrees": [130.2]}, {"atom": "Si4", "bonds_angstrom": {"O188": 1.571, "O242": 1.583, "H263": 1.603, "Si15": 2.305}, "bond_angles_degrees": [92.4, 97.5, 104.5, 107.7, 116.5, 132.1]}, {"atom": "Si17", "bonds_angstrom": {"H263": 1.559, "Si23": 2.33, "Si7": 2.333, "Si28": 2.34}, "bond_angles_degrees": [88.1, 105.6, 107.9, 108.5, 119.3, 122.1]}]}, "near_atoms_in_HSE06_angstrom": {"start": {"H263": [0.09, 0.59, -2.19], "Si4": [-1.22, 1.19, 0.48], "N145": [1.05, 0.29, -2.12], "Si17": [-0.9, -0.68, 1.81], "O188": [0.21, 1.87, 0.14], "O242": [-1.84, 0.73, -0.97], "Si170": [1.26, -1.38, -1.86], "O193": [0.13, -2.07, -0.94], "Si7": [-0.64, -2.53, 0.42], "Si9": [1.76, 2.33, 0.37], "Si28": [1.02, -0.11, 3.02], "Si167": [2.21, 1.52, -2.39], "O237": [2.69, -1.59, -1.09], "Si154": [-2.98, 0.1, -1.93], "O224": [2.34, 2.55, -1.14], "O217": [-2.34, -1.18, -2.73], "O254": [-2.13, -3.06, -0.02], "O259": [1.17, -2.16, -3.27], "Si15": [-2.15, 2.94, 1.72], "Si23": [-2.77, -1.25, 3.1], "O257": [3.62, 0.75, -2.5], "O261": [1.86, 2.39, -3.72], "O256": [-1.0, 1.2, -4.77], "Si24": [-3.92, 2.25, 3.06], "Si36": [-2.11, -3.13, 4.37]}, "top, those over 0.1 Å from the start": {"H263": [0.0, 0.0, 0.0], "Si4": [-1.14, 1.39, 0.28], "N145": [0.96, 0.23, -1.56], "Si17": [-0.69, -0.67, 1.59], "O188": [0.16, 2.32, 0.05], "O242": [-1.99, 0.91, -0.99], "Si170": [1.26, -1.41, -1.75], "O193": [0.18, -2.38, -1.0], "Si7": [-0.58, -2.67, 0.38], "Si9": [1.78, 2.43, 0.36], "Si167": [2.04, 1.38, -2.21], "O237": [2.69, -1.79, -1.02], "O259": [1.21, -1.99, -3.26], "Si23": [-2.69, -1.16, 2.93], "O257": [3.47, 0.63, -2.51], "O261": [1.64, 2.23, -3.57], "Si36": [-2.06, -3.06, 4.28]}, "end, those over 0.1 Å from the start": {"H263": [-1.54, 0.31, 1.35], "Si4": [-1.29, 1.49, 0.31], "Si17": [-0.84, -0.93, 2.0], "O188": [0.25, 1.79, 0.29], "Si170": [1.25, -1.28, -1.86], "Si15": [-2.17, 3.07, 1.73], "Si23": [-2.8, -1.33, 3.18], "O257": [3.67, 0.9, -2.48]}}, "run_times": ["r²SCAN relaxation in our DFT code (262 atoms): 54 s on 16 vCPUs (AMD EPYC).", "r²SCAN single point with a search for lower states in our DFT code, 4 runs (262 atoms): 115 to 262 s each on 16 vCPUs (AMD EPYC, Intel Xeon).", "sketches of the reaction's routes from a model of springs: 3 s on 2 vCPUs (Intel Xeon).", "searches for saddles and their ends with a learned potential, and not DFT (262 atoms): 18 s on one shared H100.", "r²SCAN single point in our DFT code, 2 runs (262 atoms): 43 to 70 s each on 16 vCPUs (AMD EPYC, Intel Xeon).", "r²SCAN relaxation of a reaction's end in our DFT code, 4 runs (262 atoms): 74 to 132 s each on 16 vCPUs (AMD EPYC, Intel Xeon).", "search of the reaction's routes with the learned potential PET-MAD (262 atoms): 599 s on 16 vCPUs (AMD EPYC).", "r²SCAN elastic band in our DFT code (262 atoms): 703 s on 16 vCPUs (AMD EPYC).", "HSE06 relaxation in our DFT code (262 atoms): 19 s on one H200.", "HSE06 single point with a search for lower states in our DFT code (262 atoms): 33 s on one H200.", "HSE06 relaxation of a reaction's end in our DFT code, 2 runs (262 atoms): 167 to 852 s each on 16 vCPUs (AMD EPYC, Intel Xeon).", "HSE06 elastic band in our DFT code (262 atoms): 7,906 s on 32 vCPUs (Intel Xeon).", "HSE06 single point with a search for lower states in our DFT code, 3 runs (262 atoms): 36 to 51 s each on one H100.", "HISS single point with a search for lower states in our DFT code, 3 runs (262 atoms): 74 to 78 s each on one H100.", "HISS single point with a search for lower states in our DFT code (262 atoms): 62 s on one H200.", "RPBE single point with a search for lower states in our DFT code, 4 runs (262 atoms): 63 to 96 s each on 16 vCPUs (AMD EPYC).", "r²SCAN displacements of hydrogen in our DFT code, 3 runs (262 atoms): 143 to 164 s each on 16 vCPUs (AMD EPYC)."]}